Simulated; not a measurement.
{"formula": "Sr2SnO4", "space_group": "Cmce", "property": "thermal expansion", "method": {"name": "harmonic phonons by finite displacements in r²SCAN", "program": "Our DFT code for the forces and phonopy 4.13 for the interpolation, with our own scripts for the force constants and sums", "known_error": "In our tests of r²SCAN, 11 of 136 crystals with a measured structure had an imaginary mode, and in 7 crystals whose lowest mode was at 20i to 73i cm⁻¹, VASP's lay within 9 cm⁻¹ of it."}, "notes": ["Wavevectors q are in the reciprocal axes of the conventional cell. After ≡ comes the shortest equivalent one.", "The values leave out spin–orbit coupling.", "The remaining notes are on the crystal's structure and ground state.", "The gap in r²SCAN is typically 20 to 30% too narrow, by our tests."], "caution": "Some of these results are doubtful; see the notes after them.", "values": {"mean_linear_expansion_at_300_K_1e-6_per_K": null}, "structure": {"cell": {"a": 5.719, "b": 12.534, "c": 5.806}, "sites": [["Sr", "8f", 0, 0.1469, 0.4873], ["Sn", "4a", 0, 0, 0], ["O", "8e", 0.25, 0.4834, 0.25], ["O", "8f", 0, 0.1628, 0.0466]], "relaxed_in": "r²SCAN", "starting_structure": "a calculated one from the Materials Project"}, "ground_state": {"method": "r²SCAN", "program": "our DFT code", "energy_above_hull_meV_per_atom": 0, "magnetic_order": "none"}, "notes_on_the_results": {"notes": ["No expansion was calculated, since the quasi-harmonic approximation needs every phonon to be real.", "There are imaginary modes at 1 of the 6 wavevectors that were calculated. The lowest calculated mode is 53i cm⁻¹ at the zone-boundary point q = (1, 0, 0) ≡ (0, 1, 0). It has 72% of its kinetic energy on O and 28% on Sr. O moves furthest. So the crystal would distort at 0 K, unless zero-point motion prevents it. Heat can make such a structure stable, which harmonic phonons can't show."]}, "run_times": {"this_property": ["Our DFT code, r²SCAN single point, 62 runs: from 19 s (14 atoms, 48 k-points) to 77 s (28 atoms, 24 k-points) on 4 vCPUs (Intel Xeon), summing to 51 min.", "Our DFT code, r²SCAN DFPT permittivity and Born charges with their ground state (14 atoms, 48 k-points, further k-points of its own for the field's response): 14 s on 16 vCPUs (AMD EPYC).", "phonopy, phonon spectrum and thermal properties from given force constants (14 atoms): 4 s on 4 vCPUs (AMD EPYC).", "phonopy, phonon density of states from given force constants (14 atoms): 3 s on 4 vCPUs (AMD EPYC).", "Together these used 3.5 vCPU-hours."]}}